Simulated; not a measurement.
{"formula": "Na4ScNp3N8", "space_group": "C2/m", "property": "Bader charges", "method": {"name": "r²SCAN, with Bader's analysis of the density", "program": "our DFT code", "known_error": "In our tests on over 100 crystals, our DFT code's and VASP's mean charges of an element differed by 0.01 e in the median, and by about 0.3 e at most, in perchlorates, where our DFT code's match a calculation with all the electrons."}, "notes": ["Sites are numbered by element in the order of the structure's list, and are given only where an element's atoms differ by 0.05 e or more.", "A Bader charge is not an oxidation state: in a salt it's usually smaller, and in an alloy it also counts how the atoms share the space.", "Our own script averages the atoms' charges, and gives any maximum of the density on a bond between two like atoms of a non-metal or metalloid to those atoms.", "Electrons between the atoms, as in an electride, count as an atom's unless the density has a maximum there.", "The values leave out spin–orbit coupling.", "The remaining notes are on the crystal's structure and ground state.", "A partly filled 5f shell has several states in r²SCAN, and a calculation can end in one that is up to 0.1 eV per atom above the lowest, with another gap and another ranking of the magnetic orders. In our tests, r²SCAN's volumes for metals with moments on uranium, plutonium or americium ran from 6% too small to 15% too large. An order of the 5f electrons can distort a crystal far more here than it really does: in our tests it strained a cubic one by 3.5%.", "The ground state's moments on neptunium are the spins alone, without the orbital moments that spin–orbit coupling brings. The real moments on neptunium, and their order, may be quite different, and in many such metals they vanish.", "DFT can miss strong correlation in the 5f bands of neptunium, so the real states at the Fermi level may be quite different.", "The ground state's two gaps alone don't show whether spin–orbit coupling has inverted the bands.", "r²SCAN can give a metal moments that are too large, or that the real one lacks, and can choose the wrong order."], "caution": "The crystal's structure or ground state is in some doubt; see the notes after the results.", "values": {"mean_charges_e": {"Na": 0.84, "Sc": 1.93, "Np": 2.26, "N": -1.51}, "charges_of_unlike_sites_e": {"Np1": 2.3, "Np2": 2.24, "N1": -1.56, "N2": -1.46, "N3": -1.52}, "mean_basin_volumes_Å3": {"Na": 8.8, "Sc": 9.6, "Np": 15.7, "N": 16.6}}, "structure": {"cell": {"a": 11.655, "b": 6.89, "c": 6.896, "beta": 125.76}, "sites": [["Na", "2a", 0, 0, 0], ["Na", "2b", 0, 0.5, 0], ["Na", "4e", 0.25, 0.25, 0], ["Sc", "2c", 0, 0, 0.5], ["Np", "2d", 0, 0.5, 0.5], ["Np", "4f", 0.25, 0.25, 0.5], ["N", "4i", 0.2343, 0, 0.6835], ["N", "4i", 0.2835, 0, 0.3082], ["N", "8j", 0.0284, 0.2562, 0.3159]], "relaxed_in": "r²SCAN", "starting_structure": "a calculated one from the Alexandria database"}, "ground_state": {"method": "r²SCAN", "program": "our DFT code", "energy_above_hull_meV_per_atom": 8, "magnetic_order": "ferrimagnetic", "kind_of_order_is_decided_in_this_method": false}, "notes_on_the_results": {"notes": ["The remaining notes are on the crystal's structure and ground state.", "The crystal's relaxation began in space group R-3m with 16 atoms in the primitive cell, and didn't keep that symmetry.", "The magnetic order is undecided, since the lowest states are too close to rank with confidence.", "The ground state's bands, in r²SCAN, touch or overlap only slightly, and that functional can close a real gap."]}, "run_times": {"this_property": ["Our DFT code, r²SCAN single point with Bader charges (16 atoms, 1,024 k-points, spin-polarised): 6.5 min on 16 vCPUs (Intel Xeon)."]}}